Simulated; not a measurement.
{"formula": "Cs2AgPbF6", "space_group": "Fm-3m", "property": "lattice thermal conductivity", "of": {"temperature_K": 600}, "method": {"name": "the phonons' Boltzmann equation with three-phonon, four-phonon and isotope scattering but none by electrons, and wave-like tunnelling between branches, on forces from r²SCAN", "program": "The DFT code, phono3py 4.13 and FourPhonon 1.3, with our own scripts for the force constants", "known_error": "In our tests near 300 K, some in PBEsol, crystals that were too anharmonic for this method or had imaginary modes came out at 0.3 to 4 times the measured value."}, "notes": ["The crystal is taken as perfectly ordered, and any mixing of its elements on one kind of site, as in a solid solution, would usually lower the conductivity, and greatly if their masses differ widely.", "In r²SCAN the crystal has no gap, or one of under 0.1 eV. Heat that electrons carry, which is most of a good metal's, is left out, and so is their scattering of phonons. In our test, InAs, InSb and black phosphorus, whose calculated gaps are under 0.1 eV, came within 13% of their measured conductivities. Cu, TiC and θ-TaN came within 15% of the lattice's part in published calculations that have that scattering, but W was 4 times as high. Al was about 2 to 3.5 times as high as published even without it. TiN, HfN, TaC and NbC, which were checked for their high values, were 4 to 9 times as high as published lattice parts.", "The supercells' electrons are smeared by 0.2 eV, which weakens any anomaly that comes from the Fermi surface.", "Wavevectors q are in the reciprocal axes of the conventional cell.", "The vibrations are calculated without spin–orbit coupling, which can shift them with such heavy atoms."], "caution": "Some of these results are doubtful; see the notes after them.", "structure": {"cell": {"a": 9.216}, "sites": [["Cs", "8c", 0.25, 0.25, 0.25], ["Ag", "4a", 0, 0, 0], ["Pb", "4b", 0.5, 0.5, 0.5], ["F", "24e", 0.2495, 0, 0]], "relaxed_in": "r²SCAN", "starting_structure": "a calculated one from the Open Quantum Materials Database"}, "values": {"conductivity_W_per_m_K": null}, "ground_state": {"method": "r²SCAN", "program": "dft", "energy_above_hull_meV_per_atom": 6, "magnetic_order": "none"}, "notes_on_the_results": {"notes": ["The conductivity isn't settled, since in displacements as large as thermal motion's at 600 K the cubic forces are 51.4% of the harmonic ones, and we trust force constants of the lattice at rest only up to 30%. The fitted force constants give no imaginary phonon.", "Its phonons' widths are on average 41.2% of their frequencies, counting none as over 100%, where we trust this perturbation theory only up to 8%. Without four-phonon scattering, whose calculated rates are unsure once they are so high, the mean width would be 24.8%. The solution itself came to 0.48 W/(m K), as a mean over directions. That and the figures below may be far off, and count as no values. In our tests, crystals that were too anharmonic mostly came out at 0.4 to 0.9 times their measured conductivities, but CuI at 4 times. The force constants were fitted to the forces in 52 randomly displaced supercells, without the long-range forces of Born charges, which need a gap.", "The heat capacity is 2.09 MJ/(m³ K). In displacements as large as classical thermal motion's, the cubic forces are 51% of the harmonic ones. The strongest bonds set that figure, which says little of a loosely held atom. Over all the modes, most of which carry little heat, the phonons' widths are on average 41.2% of their frequencies, and would be 24.8% without four-phonon scattering. Four-phonon collisions make 30% of the scattering of those that carry the heat.", "Half of the heat is carried by phonons below 39 cm⁻¹, and nine tenths below 215, in a spectrum that reaches 352. Half is carried by free paths of over 1.1 nm, in modes that hold 2.1% of the heat capacity. Half is carried by phonons that are faster than 1.5 km/s, and half by those that live longer than 0.90 ps. These medians follow whichever modes still carry the heat, so more scattering can raise them.", "By frequency, in steps of 50 cm⁻¹ from zero, the shares of the heat are 57, 19, 7, 6, 4 and 4%, with 2% above 300. By branch, counted from the lowest at each wavevector, the first 6 carry 20, 18, 21, 1, 1 and 1%, and the other 24 together 39%.", "These are the 8 modes with the largest shares of the heat on this mesh of 729 wavevectors, each with its number of equivalent wavevectors, its frequency, speed and lifetime, and their joint share: branch 3 at q = (1/9, 1/9, 1/9), ×8, 24 cm⁻¹, 3.3 km/s, 3.7 ps, 8.7%; branch 1 at q = (1/9, 1/9, 1/9), ×8, 12 cm⁻¹, 1.7 km/s, 6.6 ps, 4.0%; branch 2 at q = (1/9, 1/9, 1/9), ×8, 12 cm⁻¹, 1.7 km/s, 6.6 ps, 4.0%; branch 3 at q = (2/9, 0, 0), ×6, 28 cm⁻¹, 3.2 km/s, 2.3 ps, 3.5%; branch 3 at q = (1/3, 1/9, 1/9), ×24, 43 cm⁻¹, 2.6 km/s, 0.93 ps, 2.9%; branch 3 at q = (2/9, 2/9, 0), ×12, 38 cm⁻¹, 2.9 km/s, 1.3 ps, 2.8%; branch 2 at q = (1/3, 1/9, 1/9), ×24, 21 cm⁻¹, 1.5 km/s, 2.3 ps, 2.5%; branch 1 at q = (1/3, 1/9, 1/9), ×24, 21 cm⁻¹, 1.5 km/s, 2.4 ps, 2.5%. The modes nearest Γ also stand for the longer waves that the mesh misses, so their shares, and those of the lowest frequencies, depend on the mesh. The four-phonon rates are sampled at random, so the lifetime and share of a mode that is scattered mostly that way can be far off.", "It would be 20% higher without four-phonon scattering, the same with one isotope of each element, and the same by relaxation times, which treat every collision as resisting the flow. Tunnelling between modes gives 60% of it, or 0.29 W/(m K), which is left out of the shares of the heat above. Our own correction for the longest sound waves, which phono3py's mesh samples poorly, gives 5% of the conductivity. In grains of 100 nm, whose walls scatter every phonon, it is 0.47 W/(m K), or 98% as much. That includes 0.29 W/(m K) of tunnelling, which was calculated again with the walls' scattering added to the modes' widths. Of the heat in those grains, tunnelling aside, half is carried below 42 cm⁻¹ and nine tenths below 220, and the lowest three branches carry 57%. Tunnelling isn't calculated again for the mean values without four-phonon scattering and with one isotope of each element, but is held at 0.29 W/(m K).", "By the fitted force constants, the lowest optical mode at Γ is 62 cm⁻¹, with 100% of its kinetic energy on Cs; and the lowest mode of the waves that double the cell, at L, is 39 cm⁻¹, moving the atoms mostly across the wavevector, with 58% of its kinetic energy on Cs, 30% on Pb and 12% on F. Under 40 cm⁻¹ the fit can be off by tens of cm⁻¹, and can hide a weak instability. A mode can be low because its atoms are heavy, so these shares needn't show which atom is held most loosely.", "At 600 K its phonons are strongly damped. Heat then also shifts their frequencies, which is left out, and can change the value by a third or more.", "A separate calculation of its harmonic spectrum, by frozen waves, found no imaginary mode at its own wavevectors.", "The remaining notes are on the crystal's structure and ground state.", "The crystal's relaxation began in space group Immm with 10 atoms in the primitive cell, and ended within 0.03 Å of the higher symmetry of space group Fm-3m.", "In our runs, under 1% of the halogen-rich crystals that began from a measured structure were metals without moments. So the real crystal may distort, split its valences or take moments, and have a gap, though HSE06 seldom opened one in such a metal's own structure."]}, "run_times": {"this_property": ["Drawing of randomly displaced supercells: 1 s on 4 vCPUs (Intel Xeon).", "r²SCAN single point, 56 runs: from 8 s (30 atoms, 36 k-points) to 49 s (50 atoms, 24 k-points) on 16 vCPUs, summing to 18 min.", "phono3py and FourPhonon, phonon Boltzmann transport with three-phonon scattering and randomly sampled four-phonon processes, after a fit of force constants to given forces (10 atoms, 729 three-phonon q-points): 65 s on 16 vCPUs (AMD EPYC).", "Together these used 5.1 vCPU-hours."]}}